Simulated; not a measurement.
{"property": "core-level binding energies and their shifts (XPS)", "surface": "bare Rh(111)", "species": "NH3 (ammonia), adsorbed whole. Its N is bonded to 1 Rh of the surface.", "structure_from": "r²SCAN+rVV10 in our DFT code relaxed it, after a search with a learned potential. It's the lowest structure found in which the adsorbate stays whole, and its reactions, which may lead lower, weren't searched for. In that functional it lies at -1.26 eV from the clean slab and the free adsorbate.", "series": ["Core levels after adsorption of the hydrides of C, N, O and F on bare Rh(111), changing the element", "Core levels after adsorption of the hydrides of group 15 on bare Rh(111), changing the element", "Core levels after adsorption of ammonia and the methylamines on bare Rh(111), changing the number of methyl groups", "Core levels after adsorption of ammonia and the primary amines, RNH2, on bare Rh(111), changing the group R", "Core levels after adsorption of NHx on bare Rh(111), changing the number of H", "Core levels after adsorption of NH3 on the close-packed faces of bare metals, changing the metal"], "slab": "The slab was cut from the bulk crystal, with 4 atomic layers. The lowest 2 are held at the bulk's places. Here its cell has 64 Rh, N and 3 H in all, on 0.99 nm², which makes 1.01 of the added species per nm².", "definition": "A binding energy is the energy that takes one electron out of that atom's core shell, with the other electrons relaxed and the nuclei held, as in the main line of an X-ray photoelectron spectrum (XPS). It counts from the Fermi level. For a shift from a gas, the clean face's work function is added. A shift is this line less the other, so that a positive one is a higher binding energy. Its initial-state part is the change in the depth of the shell's Kohn–Sham level without a hole, and its final-state part is the rest, which is negative where the hole is better screened. Satellites, multiplets and vibrations are left out.", "method": "Plane-wave PAW DFT in VASP 6.6.1, in r²SCAN, RPBE and PBEsol, all on that one structure, with a cutoff of 450 eV, real-space projectors, Gaussian smearing of 0.15 eV, a Γ-centred 3×3 mesh, and the Coulomb kernel cut off across the vacuum. The PAW files are Rh, N_GW and H. Each energy is the difference of two self-consistent total energies, with and without the hole (ΔSCF). The hole is spherical and has no spin, and the rest of the core is frozen. The runs have no spin. The electron goes to the Fermi level. Our own classical correction, for a charge and its mirror image with the calculated dipole, takes out the repulsion of the hole's periodic images. Charges are Bader's, from critic2, and count the hole's own. They're only a rough guide to a shift, since a hole makes its atom's basin swell, and the border between two atoms of one element moves easily. So a species' gain of Bader electrons overstates what the hole draws from the slab, most of all where its atom is bonded to the surface. A bond here is a distance within about 0.4 Å of the sum of two covalent radii.", "scale": "The calculation gives only differences, so each functional is made to match one measured line of each element, which no shift depends on: N 1s at 405.52 eV in NH3 gas (as given by Jana and Herbert, 2023); Rh 3d5/2 at 307.2 eV from the Fermi level in rhodium (as given by the X-Ray Data Booklet).", "known_errors": "Our lab check was on faces of metals, clean and with atoms or small molecules. r²SCAN missed 19 measured shifts of the substrate's own top atoms by 0.07 eV on average, or 20% of their mean size (RPBE by 0.06 eV and PBEsol by 0.06 eV), and by 0.1 at most, and had the right sign in 15 of the 15 of 0.2 eV or more. It missed 34 binding energies by 0.20 eV on average, or 0.05% (RPBE by 0.26 eV and PBEsol by 0.27 eV), and by 0.7 at most. In a change of those from one species or surface to another it missed by 0.29 eV, or 23% of the changes' mean size. That met our own marks. On the molecules by which we chose the PAW files, r²SCAN's shifts differed on average from those of all-electron PySCF, whose whole core relaxes, by 0.04 eV for N (1%; 8 molecules; 0.02 eV in the final-state part alone). No all-electron calculation has tested the frozen core of Rh. In tests on Al, Cu or Ru, a line moved by 0.02 eV on average and 0.07 at most with the holes twice as far apart, at the same coverage (6 holes, in PBEsol); by 0.01 eV on average and 0.02 at most with a finer k-mesh (6 holes, in PBEsol); by 0.04 eV on average and 0.14 at most with a cutoff of 600 eV and exact projectors (6 holes, in r²SCAN). At the top of a tall species the holes' distance moved one by 0.11 eV. No thicker slab of a metal was tested. No shift of a surface species from a free molecule was checked against measurements, and such a one also has the error of the face's vacuum level. The lines are for this coverage, and include the field of the species in the other cells. In three PBEsol tests outside metals, a quarter of the coverage moved a line by 0.14 to 0.37 eV, or 14 to 27% of the species' change to the vacuum level. A line also depends on its structure: bonds 0.02 Å shorter moved one molecule's Hf 4f by 0.22 eV.", "substrate": {"about": "Its own lines are of a hole in a supercell of 64 atoms of the bulk crystal, at the slab's calculated lattice. The scales' crystals have lattices of their own, so even a pure metal's line can differ a little from the one that sets its scale.", "binding_energy_eV": {"Rh 3d5/2": {"r²SCAN": 307.22, "RPBE": 307.22, "PBEsol": 307.22}}, "clean_face's_work_function_eV": {"r²SCAN": 5.14, "RPBE": 4.97, "PBEsol": 5.29}, "work_function_with_the_species_in_r²SCAN_eV": 4.14}, "lines": [{"line": "N 1s", "atom": "N1", "which_is": "N in NH3, bonded to 3 H, and to Rh of the surface", "atoms_like_it_with_itself": 1, "bond_lengths_ang": {"H": [1.02, 1.02, 1.02], "surface Rh": [2.13]}, "height_over_the_clean_face's_outermost_heavy_atom_ang": 2.2, "binding_energy_eV": {"r²SCAN": 400.04, "RPBE": 400.01, "PBEsol": 399.93}, "shifts": [{"from": "free NH3's N bonded to 3 H", "eV": {"r²SCAN": -0.35, "RPBE": -0.54, "PBEsol": -0.31}, "initial-state_part_in_r²SCAN_eV": 3.23, "final-state_part_in_r²SCAN_eV": -3.58}], "in_r²SCAN": {"bader_charge_without_and_with_the_hole_e": [-1.2, -1.36], "species'_gain_of_bader_electrons_with_the_hole": 0.5, "correction_for_the_hole's_images_already_included_eV": -0.01}}, {"line": "Rh 3d5/2", "atom": "Rh2", "which_is": "surface Rh bonded to 9 Rh, and to N of the species", "atoms_like_it_with_itself": 1, "bond_lengths_ang": {"Rh": "2.70 to 2.72", "species N": [2.13]}, "height_over_the_clean_face's_outermost_heavy_atom_ang": 0.1, "binding_energy_eV": {"r²SCAN": 307.18, "RPBE": 307.14, "PBEsol": 307.14}, "shifts": [{"from": "the substrate's own line", "eV": {"r²SCAN": -0.04, "RPBE": -0.08, "PBEsol": -0.08}, "initial-state_part_in_r²SCAN_eV": -0.2, "final-state_part_in_r²SCAN_eV": 0.16}], "in_r²SCAN": {"bader_charge_without_and_with_the_hole_e": [0.11, -0.01], "correction_for_the_hole's_images_already_included_eV": 0.0}}], "agreement_of_the_functionals": {"shifts_whose_sign_they_agree_on": 1, "shifts_whose_sign_they_disagree_on": 0, "other_shifts_within_0.1_eV_of_zero_in_one_or_more": 1, "their_mean_span": "0.14 eV, or 72% of the shifts' mean size"}, "clean_face's_top_atoms'_binding_energies_in_r²SCAN_eV": ["Rh bonded to 9 Rh, 0.0 Å deep: 306.79", "Rh bonded to 12 Rh, 2.2 Å deep: 307.41"], "structure": {"about": "In Å, with z along the outward normal. The atoms with lines are numbered, and the rest of the species and the slab's nearest atoms follow.", "cell_ang": [[10.714, 0.0, 0.0], [-5.357, 9.279, 0.0], [0.0, 0.0, 20.0]], "atoms": ["N1 0.00 0.00 0.00", "Rh2 0.02 -0.01 -2.13", "H 0.01 -0.95 0.35", "H -0.83 0.47 0.35", "H 0.82 0.49 0.35", "Rh -1.33 2.33 -2.25", "Rh 1.37 -2.34 -2.25", "Rh 2.71 -0.01 -2.25", "Rh 1.36 2.32 -2.25", "Rh -2.68 -0.01 -2.25", "Rh -1.33 -2.34 -2.25", "Rh -1.31 0.76 -4.37", "Rh 0.02 -1.55 -4.38", "Rh 1.35 0.76 -4.38"]}, "run_times": ["the ground state of a slab in VASP, in PBEsol and then RPBE and then r²SCAN (68 atoms): 1,698 s on 16 vCPUs (AMD EPYC).", "a core hole of a slab in VASP, in PBEsol and then RPBE and then r²SCAN, 2 runs (68 atoms): 2,236 to 2,972 s each on 16 vCPUs (AMD EPYC)."]}